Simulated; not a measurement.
{"material": "amorphous SiO₂/largely crystalline HfO₂ with an oxide layer of 75% La and 25% Hg", "family": "dipole layers between amorphous silica and largely crystalline hafnia", "design": {"dopant": "La", "codopant": "Hg", "share": 25}, "added_cations_1e14_per_cm2": {"Hg": 1.81, "La": 5.44}, "method": "Learned potentials made this structure. NEP89 quenched the two films, and PET-MAD relaxed them, and then, with every mass set to 25 u, melted the middle of the stack at 5000 K, held it at 3200 K for 4.5 ps, cooled it to 1400 K in 9 ps and then to 100 K, and relaxed it. r²SCAN at 500 eV (PAW, Γ point, dipole correction) then relaxed it for up to 12 steps, towards 0.12 eV/Å. Atoms tagged 0 stayed where the potentials put them, and those tagged 2 moved as one body. The undoped stacks' and crystalline oxides' values were calculated beforehand in the DFT code, with the same PAW files. A threshold shift is the vacuum step of a blank, which is the same stack with a layer of HfO₂, less this stack's.", "check_against_measurements": "This method missed its check: for six elements, differences between mean shifts were 0.32 V off, where 0.25 was allowed and predicting no change gives 0.44. That supports a large change's direction, and not its size. The other quantities are unchecked. No measured shift was compared for Hg.", "limits": "There is no silicon channel, gate metal or fixed charge, and the layer was put at the interface by hand. The potentials have no explicit long-range electrostatics. PET-MAD's energies favour large dipoles more than r²SCAN's do, so it probably exaggerates differences between layers. The slab's free faces can set its gap. The melt's height is fixed by an assumed volume for each oxide, which the added thickness mostly repeats.", "note": "This is one small glass. Its step scatters from glass to glass by 0.6 to 1.2 V, depending on the layer, so only the mean of many is a prediction. A state's shares are as the DFT code divides it among the atoms, and another division would give other shares.", "zero_of_the_shifts": "The blank only adds HfO₂ to HfO₂, which should shift nothing, yet its vacuum step lies 0.26 ± 0.05 V from that of the stack with no layer, for an unknown cause. So the zero of these shifts is unsure by about that much, and those from the blank were mostly more negative than the measured ones.", "threshold_shift_of_all_cells_V": {"mean": -0.756, "standard_error": 0.068, "cells": 102, "mean_from_the_stack_with_no_layer": -0.483}, "r2SCAN": {"vacuum_step_hafnia_less_silica_eV": -1.384, "slab_gap_eV": 2.763, "highest_filled_state_shares": {"O": 0.77, "Si": 0.01, "Hf": 0.02, "La": 0.03, "Hg": 0.17}, "lowest_empty_state_shares": {"O": 0.48, "Si": 0.03, "Hf": 0.01, "La": 0.06, "Hg": 0.42}, "threshold_shift_V": 0.65, "largest_force_left_eV_per_angstrom": 0.929, "dopants": {"Hg": {"effective_coordination_number": 2.84, "oxygen_bond_angstrom": 2.138, "share_of_its_oxygens_on_Si": 0.4, "share_of_its_oxygens_on_Hf": 0.6}, "La": {"effective_coordination_number": 4.73, "oxygen_bond_angstrom": 2.368, "share_of_its_oxygens_on_Si": 0.54, "share_of_its_oxygens_on_Hf": 0.54}}, "Si_O_Si_bridges": 39, "oxygens_on_one_Si": 18, "O_O_bonds": 0}, "structure_from_the_learned_potentials": {"cell_angstrom": [10.5, 10.5, 30.0], "elements": "O O Si O O O O O O O Si O O O Si Si O O Si Si O O Si Si O O Si O Si Si O Si Si Si Si Si O Si Si O Si O Si O O O O O Si O O O O O O Si O O O O O O O Si O O Si O O O O O O Hf Hf Hf O O O Hf O O O O O Hf O O O Hf Hf Hf O O O Hf O O O O O Hf O O O O O O O Hf O O O O Hf O Hf O O Hf Hf O O O Hf O O O O O Hf O Hf Hf Hf Hf O Hf O O O Hf O Hf La O O La La O O O La O Hg O La O O La Hg O O", "tags": "1010001011010010111101101000001110001111111110101111000010000010000101112211222121112211111212222121121221212212111112122111222222211112111222211111111111111111111", "positions_angstrom": [[8.521, 8.794, 10.324], [10.096, 2.97, 6.399], [5.705, 5.508, 17.502], [10.276, 7.886, 8.522], [8.275, 9.634, 7.879], [0.673, 5.413, 7.64], [8.521, 5.139, 10.596], [6.567, 9.819, 5.734], [1.128, 6.255, 10.065], [4.339, 8.774, 15.713], [7.968, 6.648, 6.748], [0.73, 4.523, 14.559], [10.433, 0.871, 7.943], [6.603, 4.826, 8.74], [3.975, 8.666, 11.392], [10.237, 1.318, 6.389], [1.589, 0.877, 12.515], [2.257, 6.58, 14.691], [7.282, 2.738, 11.997], [1.556, 4.989, 10.963], [8.426, 7.992, 5.892], [3.625, 2.028, 11.452], [3.074, 1.468, 12.885], [3.906, 7.888, 8.298], [2.436, 9.054, 11.93], [9.047, 0.356, 5.764], [1.273, 0.52, 8.774], [5.052, 3.951, 6.918], [8.095, 9.594, 6.266], [8.754, 8.41, 8.83], [6.354, 3.815, 11.175], [1.066, 9.994, 11.764], [3.158, 2.634, 10.041], [2.573, 0.771, 6.234], [4.541, 2.48, 7.369], [5.128, 10.182, 6.399], [5.842, 6.458, 16.278], [1.035, 5.919, 13.763], [5.682, 0.042, 12.631], [5.087, 9.848, 11.28], [6.877, 5.138, 10.336], [4.334, 7.763, 12.673], [1.022, 2.321, 17.536], [2.785, 4.202, 10.266], [10.26, 9.48, 12.506], [2.347, 10.496, 7.67], [7.849, 3.251, 13.407], [4.578, 6.407, 8.149], [9.403, 3.781, 10.39], [0.306, 3.961, 11.166], [6.388, 6.459, 11.071], [8.608, 2.52, 11.016], [7.896, 7.128, 8.317], [5.435, 1.147, 7.081], [3.135, 2.264, 6.573], [9.962, 4.317, 7.361], [6.435, 1.39, 12.177], [4.354, 2.448, 8.976], [2.32, 7.533, 8.059], [6.473, 6.124, 6.391], [8.878, 5.3, 6.638], [1.109, 0.936, 5.554], [3.929, 8.209, 9.861], [0.96, 6.769, 8.534], [9.624, 3.639, 8.808], [4.681, 8.892, 7.284], [5.628, 5.337, 7.541], [1.857, 1.915, 9.399], [3.78, 10.468, 5.475], [6.648, 9.565, 13.449], [4.393, 2.132, 19.032], [0.977, 10.139, 10.101], [5.855, 5.7, 22.514], [7.11, 2.198, 24.096], [8.621, 3.992, 18.89], [6.199, 9.205, 20.288], [8.578, 5.702, 22.701], [5.856, 2.199, 22.514], [5.818, 0.449, 24.471], [3.34, 7.54, 19.405], [5.816, 7.455, 24.47], [9.983, 0.49, 20.812], [10.286, 6.855, 13.521], [9.816, 5.711, 18.932], [0.563, 3.951, 24.462], [9.694, 7.45, 22.989], [4.751, 0.423, 20.92], [9.973, 7.458, 20.818], [7.332, 2.429, 18.633], [3.401, 0.324, 19.403], [3.152, 8.401, 14.306], [7.112, 9.197, 24.096], [7.275, 9.004, 18.482], [3.33, 2.201, 22.71], [5.858, 9.195, 22.512], [9.692, 3.95, 22.988], [0.564, 0.45, 24.463], [8.828, 3.972, 16.663], [8.58, 9.199, 22.702], [7.268, 4.019, 20.563], [4.68, 4.104, 20.726], [4.442, 7.453, 23.0], [4.223, 0.378, 13.412], [8.259, 7.448, 24.519], [3.004, 3.95, 24.522], [4.803, 6.022, 18.834], [5.816, 3.953, 24.471], [9.946, 3.884, 20.824], [8.257, 3.95, 24.514], [1.855, 9.199, 24.096], [7.281, 7.373, 20.402], [0.562, 7.45, 24.463], [2.953, 2.596, 13.999], [1.618, 9.423, 14.838], [6.104, 2.19, 20.277], [4.664, 9.214, 18.973], [0.739, 2.084, 20.452], [0.606, 5.694, 22.506], [8.394, 10.438, 15.998], [1.856, 5.698, 24.094], [7.111, 5.7, 24.095], [2.046, 0.442, 20.875], [4.716, 7.43, 20.916], [10.011, 9.155, 18.839], [9.693, 0.451, 22.99], [3.328, 9.203, 22.71], [3.003, 0.451, 24.525], [3.328, 5.702, 22.708], [0.602, 2.198, 22.508], [8.259, 0.449, 24.517], [4.444, 0.451, 23.001], [2.291, 5.842, 18.874], [8.796, 7.585, 18.831], [0.743, 9.203, 20.423], [6.157, 5.714, 20.469], [4.444, 3.953, 22.999], [1.947, 7.426, 20.809], [3.482, 4.078, 18.986], [1.75, 1.343, 18.61], [0.605, 9.196, 22.508], [8.576, 2.2, 22.702], [1.857, 2.2, 24.094], [3.002, 7.45, 24.523], [0.768, 5.664, 20.354], [3.13, 4.318, 15.31], [2.102, 3.518, 17.355], [4.759, 4.216, 17.207], [10.016, 8.922, 15.005], [9.641, 2.82, 14.72], [1.932, 5.51, 12.434], [7.104, 5.413, 18.397], [10.234, 2.632, 18.595], [8.619, 0.482, 18.17], [2.201, 9.15, 18.956], [8.348, 5.692, 15.608], [0.394, 1.641, 16.263], [6.585, 8.734, 15.883], [7.162, 0.463, 20.296], [1.954, 3.764, 20.292], [8.084, 7.773, 12.211], [5.331, 5.444, 13.225], [7.818, 7.31, 14.462], [8.992, 7.589, 16.881]]}, "structure_after_r2SCAN": {"cell_angstrom": [10.5, 10.5, 30.0], "elements": "O O Si O O O O O O O Si O O O Si Si O O Si Si O O Si Si O O Si O Si Si O Si Si Si Si Si O Si Si O Si O Si O O O O O Si O O O O O O Si O O O O O O O Si O O Si O O O O O O Hf Hf Hf O O O Hf O O O O O Hf O O O Hf Hf Hf O O O Hf O O O O O Hf O O O O O O O Hf O O O O Hf O Hf O O Hf Hf O O O Hf O O O O O Hf O Hf Hf Hf Hf O Hf O O O Hf O Hf La O O La La O O O La O Hg O La O O La Hg O O", "tags": "1010001011010010111101101000001110001111111110101111000010000010000101112211222121112211111212222121121221212212111112122111222222211112111222211111111111111111111", "positions_angstrom": [[8.52, 8.865, 10.306], [10.096, 2.97, 6.399], [5.884, 5.33, 17.225], [10.276, 7.886, 8.522], [8.275, 9.634, 7.879], [0.673, 5.413, 7.64], [8.551, 5.187, 10.586], [6.567, 9.819, 5.734], [1.108, 6.268, 10.078], [4.627, 8.792, 15.722], [7.968, 6.648, 6.748], [1.007, 4.646, 14.572], [10.433, 0.871, 7.943], [6.603, 4.826, 8.74], [4.03, 8.721, 11.33], [10.237, 1.318, 6.389], [1.657, 1.015, 12.571], [2.538, 6.763, 14.664], [7.33, 2.789, 12.044], [1.589, 5.016, 10.975], [8.426, 7.992, 5.892], [3.717, 1.949, 11.398], [3.215, 1.498, 12.871], [3.906, 7.888, 8.298], [2.57, 9.237, 11.924], [9.047, 0.356, 5.764], [1.273, 0.52, 8.774], [5.052, 3.951, 6.918], [8.095, 9.594, 6.266], [8.754, 8.41, 8.83], [6.408, 3.914, 11.281], [1.192, 10.134, 11.779], [3.17, 2.62, 10.037], [2.573, 0.771, 6.234], [4.541, 2.48, 7.369], [5.128, 10.182, 6.399], [5.769, 6.143, 15.872], [1.298, 6.058, 13.82], [5.811, 0.014, 12.637], [5.246, 9.79, 11.293], [6.895, 5.183, 10.327], [4.21, 7.637, 12.544], [1.215, 2.184, 17.286], [2.797, 4.182, 10.315], [10.433, 9.565, 12.578], [2.347, 10.496, 7.67], [7.947, 3.269, 13.446], [4.578, 6.407, 8.149], [9.422, 3.818, 10.385], [0.313, 4.013, 11.211], [6.428, 6.586, 10.917], [8.628, 2.561, 11.028], [7.896, 7.128, 8.317], [5.435, 1.147, 7.081], [3.135, 2.264, 6.573], [9.962, 4.317, 7.361], [6.505, 1.412, 12.247], [4.354, 2.448, 8.976], [2.32, 7.533, 8.059], [6.473, 6.124, 6.391], [8.878, 5.3, 6.638], [1.109, 0.936, 5.554], [3.913, 8.281, 9.83], [0.96, 6.769, 8.534], [9.624, 3.639, 8.808], [4.681, 8.892, 7.284], [5.628, 5.337, 7.541], [1.852, 1.918, 9.414], [3.78, 10.468, 5.475], [6.71, 9.481, 13.465], [4.598, 2.003, 18.804], [0.978, 10.179, 10.14], [6.075, 5.588, 22.243], [7.329, 2.086, 23.824], [8.859, 3.886, 18.65], [6.387, 9.093, 20.072], [8.798, 5.59, 22.43], [6.075, 2.086, 22.242], [6.037, 0.337, 24.199], [3.563, 7.413, 19.126], [6.036, 7.342, 24.199], [10.199, 0.356, 20.477], [10.548, 7.029, 13.693], [10.032, 5.609, 18.667], [0.783, 3.838, 24.191], [9.914, 7.338, 22.717], [4.967, 0.29, 20.648], [10.182, 7.374, 20.526], [7.534, 2.338, 18.409], [3.628, 0.192, 19.121], [3.416, 8.661, 14.316], [7.332, 9.084, 23.824], [7.525, 8.912, 18.302], [3.55, 2.089, 22.438], [6.078, 9.083, 22.241], [9.912, 3.838, 22.716], [0.783, 0.337, 24.192], [9.164, 3.779, 16.45], [8.799, 9.087, 22.43], [7.486, 3.947, 20.298], [4.898, 3.991, 20.465], [4.662, 7.341, 22.729], [4.296, 0.304, 13.393], [8.479, 7.336, 24.247], [3.224, 3.838, 24.251], [5.026, 5.911, 18.54], [6.036, 3.84, 24.199], [10.161, 3.779, 20.546], [8.477, 3.838, 24.243], [2.074, 9.087, 23.824], [7.504, 7.241, 20.152], [0.782, 7.338, 24.192], [3.243, 2.677, 13.933], [1.943, 9.632, 14.96], [6.307, 2.093, 20.038], [4.901, 9.083, 18.713], [0.987, 1.952, 20.202], [0.826, 5.582, 22.235], [8.608, 10.253, 15.907], [2.076, 5.586, 23.823], [7.331, 5.588, 23.824], [2.273, 0.306, 20.596], [4.933, 7.314, 20.637], [10.296, 8.982, 18.452], [9.913, 0.339, 22.718], [3.547, 9.09, 22.438], [3.223, 0.338, 24.254], [3.548, 5.59, 22.437], [0.822, 2.086, 22.236], [8.479, 0.336, 24.246], [4.664, 0.339, 22.73], [2.514, 5.7, 18.606], [9.011, 7.461, 18.636], [0.978, 9.083, 20.133], [6.364, 5.609, 20.208], [4.664, 3.84, 22.727], [2.16, 7.308, 20.518], [3.693, 3.921, 18.781], [1.968, 1.205, 18.332], [0.824, 9.083, 22.236], [8.796, 2.087, 22.43], [2.076, 2.087, 23.823], [3.222, 7.338, 24.252], [0.991, 5.542, 20.086], [3.39, 4.418, 15.25], [2.291, 3.384, 17.087], [4.987, 3.979, 17.043], [10.417, 9.043, 15.42], [9.959, 2.8, 14.456], [2.01, 5.627, 12.399], [7.318, 5.292, 18.032], [10.462, 2.512, 18.369], [8.838, 0.418, 18.143], [2.424, 9.019, 18.658], [8.567, 5.46, 15.438], [0.526, 1.49, 16.037], [6.867, 8.625, 15.888], [7.368, 0.364, 20.085], [2.163, 3.643, 20.056], [8.807, 7.914, 12.21], [6.06, 6.632, 13.142], [7.81, 6.96, 14.206], [9.032, 7.417, 16.624]]}, "run_times": ["melt and quench of 2 cells with the learned potential PET-MAD, 64 runs (163 atoms): 2,840 to 6,545 s each on 4 vCPUs (AMD EPYC, Intel Xeon).", "r²SCAN relaxation, 112 runs (163 atoms): 130 to 1,193 s each on 16 vCPUs (AMD EPYC, Intel Xeon).", "HSE06 single point, 4 runs (163 atoms): 837 to 1,008 s each on 16 vCPUs (Intel Xeon)."]}